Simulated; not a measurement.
{"material": "amorphous SiO₂/largely crystalline HfO₂ with an oxide layer of 75% Mg and 25% Li", "family": "dipole layers between amorphous silica and largely crystalline hafnia", "design": {"dopant": "Mg", "codopant": "Li", "share": 25}, "added_cations_1e14_per_cm2": {"Li": 1.81, "Mg": 5.44}, "method": "Learned potentials made this structure. NEP89 quenched the two films, and PET-MAD relaxed them, and then, with every mass set to 25 u, melted the middle of the stack at 5000 K, held it at 3200 K for 4.5 ps, cooled it to 1400 K in 9 ps and then to 100 K, and relaxed it. r²SCAN at 500 eV (PAW, Γ point, dipole correction) then relaxed it for up to 12 steps, towards 0.12 eV/Å. Atoms tagged 0 stayed where the potentials put them, and those tagged 2 moved as one body. The undoped stacks' and crystalline oxides' values were calculated beforehand in the DFT code, with the same PAW files. A threshold shift is the vacuum step of a blank, which is the same stack with a layer of HfO₂, less this stack's.", "check_against_measurements": "This method missed its check: for six elements, differences between mean shifts were 0.32 V off, where 0.25 was allowed and predicting no change gives 0.44. That supports a large change's direction, and not its size. The other quantities are unchecked. No measured shift was compared for Li.", "limits": "There is no silicon channel, gate metal or fixed charge, and the layer was put at the interface by hand. The potentials have no explicit long-range electrostatics. PET-MAD's energies favour large dipoles more than r²SCAN's do, so it probably exaggerates differences between layers. The slab's free faces can set its gap. The melt's height is fixed by an assumed volume for each oxide, which the added thickness mostly repeats.", "note": "This is one small glass. Its step scatters from glass to glass by 0.6 to 1.2 V, depending on the layer, so only the mean of many is a prediction. A state's shares are as the DFT code divides it among the atoms, and another division would give other shares.", "zero_of_the_shifts": "The blank only adds HfO₂ to HfO₂, which should shift nothing, yet its vacuum step lies 0.26 ± 0.05 V from that of the stack with no layer, for an unknown cause. So the zero of these shifts is unsure by about that much, and those from the blank were mostly more negative than the measured ones.", "threshold_shift_of_all_cells_V": {"mean": -0.521, "standard_error": 0.086, "cells": 126, "mean_from_the_stack_with_no_layer": -0.262}, "r2SCAN": {"vacuum_step_hafnia_less_silica_eV": -3.091, "slab_gap_eV": 2.371, "highest_filled_state_shares": {"O": 0.94, "Si": 0.04, "Hf": 0.0, "Li": 0.0, "Mg": 0.01}, "lowest_empty_state_shares": {"O": 0.39, "Si": 0.0, "Hf": 0.61, "Li": 0.0, "Mg": 0.0}, "threshold_shift_V": 2.544, "largest_force_left_eV_per_angstrom": 0.135, "dopants": {"Li": {"effective_coordination_number": 3.87, "oxygen_bond_angstrom": 1.965, "share_of_its_oxygens_on_Si": 0.22, "share_of_its_oxygens_on_Hf": 0.78}, "Mg": {"effective_coordination_number": 3.67, "oxygen_bond_angstrom": 1.984, "share_of_its_oxygens_on_Si": 0.55, "share_of_its_oxygens_on_Hf": 0.65}}, "Si_O_Si_bridges": 41, "oxygens_on_one_Si": 14, "O_O_bonds": 0}, "structure_from_the_learned_potentials": {"cell_angstrom": [10.5, 10.5, 28.0], "elements": "O O Si Si O O O O O Si O O O Si Si Si O O Si O Si O O Si O Si O Si O O O O O O O Si Si O Si O Si Si Si O O O Si Si O Si O O O O Si O O Si O O O O O O Si O O O O O Si O Hf O O O O Hf Hf Hf O O O O O Hf O Hf O Hf O O O O Hf Hf O O Hf O O O Hf Hf Hf O O O O Hf O O Hf O O Hf Hf O O O O O O O O Hf O Hf O O O O Hf O O O Hf Hf O Hf O O Hf O Li O O Mg Li Mg Mg O Mg Mg O O Mg O O", "tags": "010111000101001111101011001110110110000000100001010000011011101101010011221212221111212121112222121211121222112221121122122111121112122122211212111111111111111", "positions_angstrom": [[4.548, 9.423, 6.288], [9.796, 3.511, 9.354], [1.286, 8.733, 8.897], [0.415, 2.388, 9.801], [8.474, 3.376, 15.262], [3.877, 2.443, 10.994], [8.358, 1.677, 8.458], [8.595, 7.397, 7.752], [8.01, 4.345, 7.563], [4.656, 5.494, 10.064], [7.079, 8.586, 5.798], [10.375, 1.367, 10.824], [4.397, 6.359, 8.675], [4.321, 5.8, 7.178], [5.485, 7.588, 12.204], [1.834, 8.588, 15.445], [8.903, 8.436, 10.238], [7.628, 4.771, 12.923], [0.6, 7.141, 13.172], [0.946, 1.65, 8.44], [9.331, 7.18, 9.226], [2.76, 8.645, 8.21], [5.935, 1.439, 9.692], [0.94, 4.151, 13.567], [8.089, 6.135, 5.572], [7.242, 4.876, 6.219], [7.018, 8.183, 12.173], [4.709, 2.506, 9.593], [2.975, 7.399, 15.604], [6.336, 0.711, 5.316], [4.217, 8.565, 11.705], [3.367, 5.074, 10.986], [6.229, 2.314, 7.356], [5.172, 7.232, 13.804], [10.215, 3.882, 12.649], [0.662, 1.818, 6.829], [0.393, 9.435, 6.222], [3.767, 2.085, 8.29], [6.037, 2.273, 5.758], [2.039, 2.406, 6.254], [8.977, 3.139, 8.027], [6.831, 1.205, 8.356], [2.609, 8.948, 11.673], [0.237, 0.528, 5.923], [6.647, 10.227, 7.735], [4.456, 2.57, 5.617], [3.451, 2.866, 6.873], [8.633, 8.341, 11.836], [1.895, 8.942, 5.781], [2.771, 3.599, 11.325], [9.952, 2.892, 6.744], [6.951, 3.549, 5.246], [3.434, 4.455, 7.155], [9.718, 8.455, 5.629], [8.378, 7.651, 6.164], [5.269, 4.058, 9.546], [1.577, 3.392, 10.311], [3.227, 8.516, 6.636], [3.492, 4.138, 15.581], [1.13, 5.757, 13.798], [2.218, 10.224, 12.533], [3.613, 6.975, 6.308], [4.228, 1.42, 14.344], [5.524, 6.371, 11.114], [6.135, 9.835, 6.238], [8.85, 5.891, 9.973], [0.512, 7.299, 9.074], [9.612, 7.056, 12.493], [0.296, 9.447, 7.835], [5.799, 5.492, 6.612], [7.641, 4.584, 14.465], [1.753, 9.327, 10.32], [1.448, 0.112, 21.224], [5.283, 8.866, 20.745], [5.543, 6.228, 16.755], [0.08, 0.116, 22.697], [1.165, 7.02, 19.131], [9.285, 1.862, 22.324], [1.448, 7.112, 21.223], [9.285, 8.86, 22.327], [6.278, 1.785, 16.901], [1.366, 8.64, 17.065], [6.024, 3.652, 18.876], [6.532, 7.095, 19.046], [5.328, 7.115, 22.703], [7.617, 6.806, 17.096], [8.14, 0.112, 22.752], [5.124, 5.534, 18.645], [2.56, 1.862, 20.94], [10.25, 5.391, 18.608], [8.847, 0.185, 15.575], [0.381, 1.072, 14.011], [0.081, 7.115, 22.697], [8.14, 3.612, 22.751], [4.032, 8.861, 22.328], [6.697, 7.112, 21.229], [9.267, 9.579, 12.597], [0.033, 5.368, 20.74], [2.579, 0.212, 17.416], [7.808, 1.862, 20.941], [4.203, 9.377, 16.927], [9.016, 9.989, 18.552], [4.85, 2.65, 15.554], [1.448, 3.612, 21.223], [5.262, 8.921, 18.565], [8.139, 7.111, 22.754], [5.328, 0.114, 22.701], [7.809, 5.363, 20.94], [2.342, 10.098, 15.359], [5.166, 1.716, 18.69], [7.811, 8.861, 20.941], [5.329, 3.614, 22.703], [4.032, 5.362, 22.329], [1.799, 7.641, 12.234], [8.393, 4.992, 17.969], [4.033, 1.861, 22.33], [7.848, 0.268, 17.23], [0.918, 3.7, 18.847], [0.034, 8.866, 20.74], [5.282, 5.367, 20.746], [3.953, 7.325, 18.818], [0.08, 3.613, 22.695], [2.888, 3.613, 22.751], [6.755, 8.772, 16.906], [3.309, 4.943, 18.051], [9.974, 1.933, 15.492], [6.078, 4.137, 14.928], [6.697, 0.111, 21.23], [6.478, 0.156, 19.017], [3.941, 0.13, 18.988], [0.982, 5.497, 16.989], [2.888, 0.112, 22.752], [2.487, 6.769, 17.561], [0.033, 1.867, 20.738], [2.561, 8.862, 20.937], [1.292, 10.47, 18.994], [9.284, 5.362, 22.325], [6.696, 3.612, 21.229], [5.282, 1.867, 20.745], [1.974, 3.631, 16.907], [1.149, 1.694, 16.831], [2.887, 7.112, 22.75], [0.018, 8.852, 18.683], [2.56, 5.362, 20.939], [9.713, 9.703, 14.32], [9.394, 7.308, 17.946], [8.96, 1.958, 17.501], [5.046, 8.326, 15.497], [10.448, 1.8, 18.76], [2.403, 0.99, 13.901], [8.99, 4.912, 11.577], [7.928, 5.966, 15.357], [0.242, 0.254, 12.195], [4.707, 5.612, 14.911], [2.326, 3.476, 12.904], [3.641, 2.113, 17.321], [7.683, 3.362, 17.191], [0.862, 3.546, 15.118], [0.587, 8.205, 14.484]]}, "structure_after_r2SCAN": {"cell_angstrom": [10.5, 10.5, 28.0], "elements": "O O Si Si O O O O O Si O O O Si Si Si O O Si O Si O O Si O Si O Si O O O O O O O Si Si O Si O Si Si Si O O O Si Si O Si O O O O Si O O Si O O O O O O Si O O O O O Si O Hf O O O O Hf Hf Hf O O O O O Hf O Hf O Hf O O O O Hf Hf O O Hf O O O Hf Hf Hf O O O O Hf O O Hf O O Hf Hf O O O O O O O O Hf O Hf O O O O Hf O O O Hf Hf O Hf O O Hf O Li O O Mg Li Mg Mg O Mg Mg O O Mg O O", "tags": "010111000101001111101011001110110110000000100001010000011011101101010011221212221111212121112222121211121222112221121122122111121112122122211212111111111111111", "positions_angstrom": [[4.548, 9.423, 6.288], [9.762, 3.464, 9.413], [1.286, 8.733, 8.897], [0.617, 2.568, 9.748], [8.412, 3.516, 15.04], [3.797, 2.498, 10.943], [8.358, 1.677, 8.458], [8.595, 7.397, 7.752], [8.01, 4.345, 7.563], [4.731, 5.53, 10.048], [7.079, 8.586, 5.798], [11.056, 1.704, 11.028], [4.397, 6.359, 8.675], [4.321, 5.8, 7.178], [5.496, 7.683, 12.065], [1.753, 8.836, 15.256], [8.878, 8.487, 10.133], [7.512, 4.82, 12.681], [0.54, 7.242, 13.054], [0.946, 1.65, 8.44], [9.334, 7.194, 9.196], [2.76, 8.645, 8.21], [5.939, 1.463, 9.7], [0.835, 4.264, 13.414], [8.089, 6.135, 5.572], [7.242, 4.876, 6.219], [6.985, 8.35, 12.082], [4.704, 2.522, 9.582], [2.898, 7.647, 15.433], [6.336, 0.711, 5.316], [4.203, 8.593, 11.523], [3.507, 5.17, 11.071], [6.229, 2.314, 7.356], [5.13, 7.366, 13.66], [10.085, 3.952, 12.558], [0.662, 1.818, 6.829], [0.393, 9.435, 6.222], [3.767, 2.085, 8.29], [6.037, 2.273, 5.758], [2.039, 2.406, 6.254], [8.977, 3.139, 8.027], [6.831, 1.205, 8.356], [2.602, 8.936, 11.603], [0.237, 0.528, 5.923], [6.647, 10.227, 7.735], [4.456, 2.57, 5.617], [3.451, 2.866, 6.873], [8.591, 8.465, 11.722], [1.895, 8.942, 5.781], [2.757, 3.735, 11.196], [9.952, 2.892, 6.744], [6.951, 3.549, 5.246], [3.434, 4.455, 7.155], [9.718, 8.455, 5.629], [8.378, 7.651, 6.164], [5.294, 4.066, 9.547], [1.71, 3.762, 9.977], [3.227, 8.516, 6.636], [3.39, 4.311, 15.389], [0.996, 5.855, 13.72], [2.232, 10.12, 12.588], [3.613, 6.975, 6.308], [4.127, 1.582, 14.125], [5.643, 6.453, 11.014], [6.135, 9.835, 6.238], [8.84, 5.907, 9.92], [0.512, 7.299, 9.074], [9.552, 7.252, 12.427], [0.296, 9.447, 7.835], [5.799, 5.492, 6.612], [7.563, 4.694, 14.227], [1.678, 9.407, 10.314], [1.25, 0.295, 21.016], [5.084, 9.049, 20.536], [5.486, 6.292, 16.562], [-0.119, 0.299, 22.488], [1.011, 7.196, 18.922], [9.087, 2.045, 22.116], [1.249, 7.295, 21.014], [9.087, 9.044, 22.118], [6.139, 1.955, 16.698], [1.242, 8.833, 16.87], [5.871, 3.818, 18.724], [6.377, 7.28, 18.846], [5.13, 7.298, 22.494], [7.503, 6.958, 16.831], [7.941, 0.295, 22.544], [4.991, 5.701, 18.428], [2.362, 2.045, 20.732], [10.101, 5.566, 18.388], [8.712, 0.312, 15.384], [0.28, 1.114, 13.855], [-0.118, 7.298, 22.489], [7.941, 3.796, 22.543], [3.834, 9.044, 22.119], [6.498, 7.295, 21.02], [9.182, 9.785, 12.376], [-0.166, 5.551, 20.531], [2.429, 0.409, 17.258], [7.61, 2.046, 20.732], [4.125, 9.64, 16.727], [8.83, 10.114, 18.349], [4.728, 2.803, 15.34], [1.249, 3.795, 21.015], [5.133, 9.097, 18.349], [7.941, 7.294, 22.545], [5.13, 0.297, 22.493], [7.61, 5.546, 20.731], [2.225, 10.354, 15.229], [5.022, 1.888, 18.476], [7.612, 9.045, 20.732], [5.13, 3.797, 22.495], [3.834, 5.545, 22.121], [1.793, 7.609, 12.112], [8.24, 5.161, 17.758], [3.834, 2.044, 22.121], [7.706, 0.447, 17.019], [0.782, 3.891, 18.685], [-0.165, 9.05, 20.532], [5.084, 5.55, 20.537], [3.812, 7.511, 18.547], [-0.119, 3.797, 22.487], [2.689, 3.796, 22.543], [6.612, 8.912, 16.676], [3.172, 5.127, 17.852], [9.882, 2.043, 15.283], [6.014, 4.253, 14.751], [6.499, 0.294, 21.021], [6.328, 0.334, 18.819], [3.785, 0.319, 18.821], [0.845, 5.642, 16.779], [2.689, 0.295, 22.543], [2.321, 6.94, 17.34], [-0.166, 2.05, 20.53], [2.363, 9.046, 20.728], [1.113, 10.64, 18.818], [9.086, 5.545, 22.117], [6.498, 3.796, 21.02], [5.083, 2.051, 20.537], [1.87, 3.795, 16.719], [0.994, 1.87, 16.714], [2.688, 7.295, 22.542], [-0.142, 9.027, 18.467], [2.362, 5.546, 20.73], [9.623, 9.923, 14.107], [9.276, 7.464, 17.692], [8.811, 2.114, 17.3], [4.924, 8.587, 15.259], [10.329, 2.007, 18.528], [2.303, 1.196, 13.634], [8.857, 4.678, 11.301], [7.838, 6.094, 15.11], [0.304, 0.204, 11.996], [4.66, 5.75, 14.726], [2.199, 3.588, 12.734], [3.505, 2.295, 17.118], [7.566, 3.538, 16.919], [0.797, 3.626, 14.946], [0.534, 8.38, 14.303]]}, "run_times": ["melt and quench of 2 cells with the learned potential PET-MAD, 64 runs (159 atoms): 2,486 to 4,878 s each on 4 vCPUs (AMD EPYC, Intel Xeon).", "r²SCAN relaxation, 127 runs (159 atoms): 87 to 1,360 s each on 16 vCPUs (AMD EPYC, Intel Xeon).", "HSE06 single point, 4 runs (159 atoms): 569 to 758 s each on 16 vCPUs (Intel Xeon)."]}